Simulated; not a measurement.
{"formula": "TlAlO2", "space_group": "Fd-3m", "property": "phonon spectrum", "method": {"name": "harmonic phonons by finite displacements in r²SCAN", "program": "Our DFT code for the forces and phonopy 4.13 for the interpolation, with our own scripts for the force constants and sums", "known_error": "In our tests of r²SCAN, 11 of 136 crystals with a measured structure had an imaginary mode, and in 7 crystals whose lowest mode was at 20i to 73i cm⁻¹, VASP's lay within 9 cm⁻¹ of it."}, "notes": ["The force constants are from frozen waves at 8 distinct wavevectors, on a superlattice that is at least 22 Å across.", "The LO–TO splitting is from Born charges and ε∞ found by perturbation theory in our DFT code with r²SCAN.", "The optical frequencies at Γ are without the shift of the longitudinal modes.", "The zone's boundary is listed only where a wave doubles the cell.", "The dispersion's lines are in the reciprocal axes of the conventional cell, and run from Γ up to the wave that doubles the primitive cell. A point with * is interpolated, which is least sure for the lowest branches, and can make a real mode imaginary. At ζ = 0 the longitudinal modes have their shift for that direction.", "A negative frequency is an imaginary one.", "The vibrations are calculated without spin–orbit coupling, which can shift them with such heavy atoms.", "The remaining notes are on the crystal's structure and ground state.", "A real form can lie above another if it is made at high pressure or temperature. DFT can also misrank two forms, as r²SCAN puts rutile above anatase, and hcp Co above bcc.", "The gap in r²SCAN is typically 20 to 30% too narrow, by our tests.", "With spin–orbit coupling a gap in r²SCAN is usually too narrow, so it needn't be nearer the real one than the gap without."], "caution": "Some of these results are doubtful; see the notes after them.", "structure": {"origin_choice": 2, "cell": {"a": 7.997}, "sites": [["Tl", "8a", 0.125, 0.125, 0.125], ["Al", "8b", 0.375, 0.375, 0.375], ["O", "16d", 0.5, 0.5, 0.5]], "relaxed_in": "r²SCAN", "starting_structure": "a measured one from the Crystallography Open Database"}, "values": {"has_imaginary_modes": true, "most_imaginary_frequency_cm-1": -169, "most_imaginary_at": "Γ", "highest_frequency_cm-1": 991, "optical_frequencies_at_gamma_cm-1": [-169, -169, -169, -65, -65, -65, 43, 43, 43, 281, 281, 355, 355, 355, 580, 580, 580, 942, 942, 942, 964], "highest_longitudinal_frequency_at_gamma_cm-1": 984, "frequencies_at_zone_boundary_cm-1": {"L": [-166, -101, -101, -35, -35, -25, 37, 37, 63, 200, 200, 212, 212, 288, 336, 336, 359, 539, 582, 582, 942, 942, 982, 990], "X": [-132, -132, -32, -32, 30, 30, 34, 34, 175, 175, 215, 215, 268, 268, 293, 293, 457, 457, 580, 580, 942, 942, 991, 991]}, "dispersion_cm-1": {"(ζ, 0, 0)": {"ζ = 0": [-169, -169, -169, -65, -65, 0, 0, 0, 43, 43, 43, 106, 281, 281, 355, 355, 423, 580, 580, 580, 943, 943, 964, 984], "ζ = 1/4*": [-159, -159, -153, -50, -50, 35, 40, 41, 41, 46, 46, 132, 275, 279, 350, 350, 423, 570, 580, 580, 942, 942, 968, 985], "ζ = 1/2": [-143, -143, -99, -38, -38, 32, 40, 40, 42, 118, 118, 189, 257, 274, 334, 334, 424, 540, 580, 580, 942, 942, 978, 988], "ζ = 3/4*": [-134, -134, -34, -34, 25, 36, 36, 38, 98, 183, 183, 224, 241, 272, 310, 310, 432, 498, 580, 580, 942, 942, 987, 991], "ζ = 1": [-132, -132, -32, -32, 30, 30, 34, 34, 175, 175, 215, 215, 268, 268, 293, 293, 457, 457, 580, 580, 942, 942, 991, 991]}, "(ζ, ζ, 0)": {"ζ = 0": [-169, -169, -169, -65, -65, 0, 0, 0, 43, 43, 43, 106, 281, 281, 355, 355, 423, 580, 580, 580, 943, 943, 964, 984], "ζ = 1/4*": [-161, -147, -129, -50, -45, 29, 30, 38, 41, 56, 66, 169, 270, 274, 346, 350, 413, 559, 582, 585, 942, 942, 971, 985], "ζ = 1/2": [-145, -61, -37, -35, -9, 24, 37, 40, 89, 92, 143, 221, 256, 271, 330, 333, 396, 511, 582, 593, 942, 942, 984, 988], "ζ = 3/4*": [-135, -39, -32, -7, 13, 34, 49, 69, 133, 148, 174, 222, 234, 292, 308, 319, 424, 470, 581, 590, 942, 942, 990, 991], "ζ = 1": [-132, -132, -32, -32, 30, 30, 34, 34, 175, 175, 215, 215, 268, 268, 293, 293, 457, 457, 580, 580, 942, 942, 991, 991]}, "(ζ, ζ, ζ)": {"ζ = 0": [-169, -169, -169, -65, -65, 0, 0, 0, 43, 43, 43, 106, 281, 281, 355, 355, 423, 580, 580, 580, 943, 943, 964, 984], "ζ = 1/8*": [-168, -156, -156, -57, -57, 24, 24, 31, 43, 43, 46, 133, 278, 278, 353, 353, 417, 575, 581, 581, 942, 942, 967, 985], "ζ = 1/4": [-168, -126, -126, -40, -40, 17, 40, 40, 58, 81, 81, 194, 266, 266, 346, 346, 402, 560, 581, 581, 942, 942, 973, 987], "ζ = 3/8*": [-167, -107, -107, -35, -35, -19, 38, 38, 62, 151, 151, 244, 244, 255, 339, 339, 378, 545, 582, 582, 942, 942, 979, 989], "ζ = 1/2": [-166, -101, -101, -35, -35, -25, 37, 37, 63, 200, 200, 212, 212, 288, 336, 336, 359, 539, 582, 582, 942, 942, 982, 990]}}, "density_of_states": {"bin_width_cm-1": 50, "percent_of_modes": [13, 5, 4, 5, 6, 6, 8, 2, 3, 2, 2, 9, 0, 0, 0, 0, 0, 0, 8, 8], "percent_imaginary": 20.1}, "mean_frequency_cm-1": null, "zero_point_energy_meV_per_atom": null, "vibrational_entropy_J_per_K_mol_atoms": null, "isochoric_heat_capacity_J_per_K_mol_atoms": null}, "ground_state": {"method": "r²SCAN", "program": "our DFT code", "energy_above_hull_meV_per_atom": 58, "magnetic_order": "none"}, "notes_on_the_results": {"notes": ["There are imaginary modes at 8 of the 8 wavevectors that were calculated. The lowest calculated mode is 169i cm⁻¹ at Γ. It has 100% of its kinetic energy on O. O moves furthest. So the crystal would distort at 0 K, unless zero-point motion prevents it. Heat can make such a structure stable, which harmonic phonons can't show.", "The sums over the modes don't count as values, since they need every mode to be real. With every imaginary mode, which is 20.1% of all, taken as a real one of the same size, the sums over the zone give a mean frequency of 340 cm⁻¹, a zero-point energy of 63.2 meV per atom, and at 298 K an entropy of 32.2 and a heat capacity of 19.1 J/(K·mol of atoms). The lowest gap in the spectrum runs from 594 to 942 cm⁻¹.", "The remaining notes are on the crystal's structure and ground state.", "Its volume ends 7% larger than in the measured structure from which it began, which is beyond the usual error.", "The crystal's relaxation began in space group R-3m with 8 atoms in the primitive cell, and ended within 0.03 Å of the higher symmetry of space group Fd-3m.", "The crystal lies 58 meV per atom above another structure of this formula, one from Alexandria in space group R32."]}, "run_times": {"this_property": ["Our DFT code, r²SCAN single point, 5 runs (8 atoms, 256 k-points): 5 to 23 s each on 4 vCPUs (AMD EPYC), summing to 65 s.", "Our DFT code, r²SCAN single point, 26 runs: from 11 s (16 atoms, 128 k-points) to 29 s (32 atoms, 64 k-points) on 16 vCPUs (AMD EPYC), summing to 8.8 min.", "Our DFT code, r²SCAN DFPT permittivity and Born charges with their ground state (8 atoms, 5×5×5 k-mesh, further k-points of its own for the field's response): 5 s on 16 vCPUs (AMD EPYC).", "phonopy, phonon spectrum and thermal properties from given force constants (8 atoms): 2 s on 4 vCPUs (AMD EPYC).", "phonopy, phonon density of states from given force constants (8 atoms): 4 s on 4 vCPUs (AMD EPYC).", "phonopy, phonon dispersion from given force constants (8 atoms): 2 s on 4 vCPUs (AMD EPYC).", "Together these used 2.5 vCPU-hours."]}}